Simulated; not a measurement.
{"formula": "ZrNBr", "space_group": "R-3m", "property": "point defect", "of": {"defect": "Br vacancy"}, "method": {"name": "r²SCAN+rVV10 supercell at one k-point, searched from several starting structures in PBEsol, corrected for its size, and set against HSE06's band edges", "program": "VASP 6.6.1, with our DFT code for the band edges and the permittivity, and pydefect 0.10.1 for the correction", "known_error": "Seven anion vacancies' levels were 0.6 eV from measured ones on average; formation energies were 0.5 eV off for Schottky and Frenkel pairs, nearly all in halides, and a like calculation of neutral oxygen vacancies was 0.8 eV off."}, "notes": ["Charges from +1 to −1 were calculated, in a supercell of 48 atoms whose images lie 9.6 Å apart. There, at one mean-value k-point, away from Γ, VASP relaxed five defect structures with PBEsol, and then, with r²SCAN+rVV10, the best at each charge that the defect held. A relaxation stops, often at its first step in the second functional, once it is predicted to gain under 4 meV more in the first or 8 meV in the second, and that gain is counted. One that runs out of steps may have up to 50 meV left. The size correction (after Kumagai and Oba) uses a static permittivity of 5.9 to 14.4 by axis.", "The remaining notes are on the crystal's structure and ground state.", "The gap in r²SCAN+rVV10 is typically 20 to 30% too narrow, by our tests."], "values": {"host_band_gap_eV": 2.37, "stable_charges": [1, 0], "transition_levels": [{"charges": "+1/0", "above_valence_band_eV": 2.27, "below_conduction_band_eV": 0.1, "kind": "shallow donor"}], "formation_energy_with_fermi_level_at_valence_band_top_eV": {"+1": -0.75, "0": 1.52}, "formation_energy_with_fermi_level_in_mid_gap_eV": 0.44, "growth_for_these_energies": {"favours_the_defect": "most", "chemical_potentials_from_elements_at_0_K_eV": {"Br": -1.76}, "in_equilibrium_with": ["solid ZrN from our own calculations"]}, "opposite_growth": {"chemical_potentials_from_elements_at_0_K_eV": {"Br": -1.08}, "in_equilibrium_with": ["Br₂ gas at 1000 K and 1 bar"], "adds_to_formation_energy_eV": 0.68}}, "structure": {"cell": {"a": 3.641, "c": 29.342}, "sites": [["Zr", "6c", 0, 0, 0.1224], ["N", "6c", 0, 0, 0.1961], ["Br", "6c", 0, 0, 0.3884]], "relaxed_in": "r²SCAN+rVV10", "starting_structure": "a calculated one from the Materials Project"}, "ground_state": {"method": "r²SCAN+rVV10", "program": "our DFT code", "energy_above_hull_meV_per_atom": 0, "magnetic_order": "none"}, "notes_on_the_results": {"notes": ["Aligned by the mean electrostatic potential, HSE06's valence-band top lies 0.40 eV below r²SCAN+rVV10's, and its conduction-band bottom 0.24 eV above r²SCAN+rVV10's, whose gap is 1.73 eV with the supercell's settings. Unless it is said below, a deep level stays put while those edges move, so its depth changes by that edge's shift.", "The level (+1/0) is shallow: no deeper state of its electron was found by a search that began in PBEsol, and a hydrogen-like model with a calculated band mass of 0.81 free-electron masses binds it by roughly 0.097 eV.", "At a charge of +1, its 3 nearest Zr (at first 2.89 Å away) move about 0.1 Å outwards, and its 3 nearest N (at first 3.20 Å away) move about 0.1 Å inwards.", "Br₂ and N₂ are taken as no richer than at 1000 K and 1 bar, and all else is at 0 K. With the Fermi level less than 0.75 eV above the valence-band top its energy is below zero, so it would form until it had pushed the Fermi level back."]}, "run_times": {"this_property": ["Our DFT code, r²SCAN single point, 2 runs (6 atoms): 6 s (100 k-points) and 9 s (432 k-points) on 4 vCPUs (AMD EPYC).", "Our DFT code, r²SCAN single point with band energies, 2 runs (6 atoms, 100 k-points): 7 s (bands at 33 k-points) and 8 s (bands at 81 k-points) on 4 vCPUs (AMD EPYC).", "Our DFT code, HSE06 single point with band energies (6 atoms, 100 k-points, bands at 1 k-point): 21 s on 16 vCPUs (AMD EPYC).", "Our DFT code, r²SCAN single point with band energies (6 atoms, 169 k-points, bands at 4 k-points): 6 s on 4 vCPUs (AMD EPYC).", "Our DFT code, r²SCAN DFPT Γ-point phonons, permittivity and Born charges with their ground state (6 atoms, 169 k-points, further k-points of its own for the field's response): 14 s on 16 vCPUs (AMD EPYC).", "pydefect, finite-size charge corrections, 4 runs: 3 s each on 4 vCPUs (AMD EPYC), summing to 12 s.", "Its runs, timed or not, include those on the perfect crystal, and any on an element, but not those behind its hull of competing phases."]}}